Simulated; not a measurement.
{"formula": "ZrPTe", "space_group": "P4/nmm", "property": "plasma frequency and Fermi velocity", "method": {"name": "r²SCAN+rVV10", "program": "The DFT code and BoltzTraP2 26.3.1", "known_error": "In our tests on 28 metals, its plasma frequencies missed the measured ones by 13% in the median and were mostly too high, most of all in the magnets Fe and FeSn, at 1.7 and 2.6 times the measured."}, "notes": ["BoltzTraP2 interpolated the bands from 164 irreducible k-points. The sums over the Fermi surface are at 300 K, without spin–orbit coupling. The plasma frequency is Drude's, unscreened. All electrons are taken to have one mean free path λ, which isn't calculated. Correlations that make electrons heavier are left out."], "values": {"plasma_frequency_eV": 4.28, "rms_fermi_velocity_1e5_m_per_s": 8.5, "resistivity_times_mean_free_path_1e-16_ohm_m2": 23.3, "lowest_plasma_frequency_eV": 1.15, "highest_plasma_frequency_eV": 5.18, "resistivity_times_mean_free_path_along_best_axis_1e-16_ohm_m2": 15.9, "resistivity_times_mean_free_path_along_worst_axis_1e-16_ohm_m2": 294}, "structure": {"origin_choice": 2, "cell": {"a": 3.712, "c": 9.931}, "sites": [["Zr", "2c", 0.25, 0.25, 0.1943], ["P", "2a", 0.75, 0.25, 0], ["Te", "2c", 0.25, 0.25, 0.661]], "relaxed_in": "r²SCAN+rVV10", "starting_structure": "a calculated one from the Alexandria database"}, "ground_state": {"method": "r²SCAN+rVV10", "program": "dft", "energy_above_hull_meV_per_atom": 9, "magnetic_order": "none"}, "notes_on_the_results": {"notes": ["The plasma frequency is 5.18 eV in the ab plane and 1.15 along c, with a root mean square of 4.28. On their own k-mesh, these sums have 0.22 states per eV and atom at the Fermi level.", "The resistivity times λ is 15.9 × 10⁻¹⁶ Ω m² in the ab plane and 294 along c, with a harmonic mean of 23.3."]}, "run_times": {"this_property": ["r²SCAN+rVV10 single point with band energies (6 atoms, 324 k-points, bands at 72 k-points): 15 s on 4 vCPUs (AMD EPYC).", "r²SCAN+rVV10 single point with band energies, 2 runs (6 atoms, 324 k-points): 4 s (bands at 164 k-points) and 7 s (bands at 320 k-points) on 16 vCPUs (AMD EPYC).", "BoltzTraP2, band interpolation and Boltzmann transport, 2 runs (6 atoms, 3 bands): 4 s (72 irreducible k-points) and 4 s (164 irreducible k-points) on 4 vCPUs (AMD EPYC).", "Together these used 4.5 vCPU-minutes."]}}